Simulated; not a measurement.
{"formula": "HfZrC2", "space_group": "P4/mmm", "property": "electric field gradients and quadrupole couplings", "method": {"name": "r²SCAN", "program": "dft", "known_error": "In our tests on 74 crystals, 83 quadrupole couplings of various elements lay typically 10% from the measured ones, and within 25% four times in five, though small ones can be far off."}, "notes": ["The gradients are for atoms at rest. Vzz is the tensor's principal value of largest size. A coupling is the size of eQVzz/h, for the isotope's tabulated quadrupole moment Q (Stone, IAEA, INDC(NDS)-0833, 2021). A site's number counts its element's sites in the structure's order.", "Spin–orbit coupling is left out, which can move the gradients at and beside Hf. In our tests it moved some heavy elements' by next to nothing, and Bi's in Bi₂Se₃ by over half."], "caution": "Some of these results are doubtful; see the notes after them.", "structure": {"cell": {"a": 3.306, "c": 4.676}, "sites": [["Hf", "1a", 0, 0, 0], ["Zr", "1d", 0.5, 0.5, 0.5], ["C", "1b", 0, 0, 0.5], ["C", "1c", 0.5, 0.5, 0]], "relaxed_in": "r²SCAN", "starting_structure": "a calculated one from the Materials Project"}, "values": {"sites": {"Hf": {"Vzz_1e21_V_per_m2": -0.33, "asymmetry": 0.0, "Vzz_axis": "along c (towards a neighbouring C)", "isotope": "177Hf", "quadrupole_coupling_size_MHz": 26.9, "highest_NQR_line_MHz": 5.77}, "Zr": {"Vzz_1e21_V_per_m2": 0.15, "asymmetry": 0.0, "isotope": "91Zr", "quadrupole_coupling_size_MHz": 0.657, "highest_NQR_line_MHz": 0.197}, "C1": {"Vzz_1e21_V_per_m2": -0.05, "asymmetry": 0.0}, "C2": {"Vzz_1e21_V_per_m2": 0.05, "asymmetry": 0.0}}}, "ground_state": {"method": "r²SCAN", "program": "dft", "energy_above_hull_meV_per_atom": 5, "magnetic_order": "none"}, "notes_on_the_results": {"notes": ["At Hf, a coarser mesh of k-points changes the gradient by 9%.", "At Zr, C1 and C2, a coarser mesh of k-points may change the gradient by up to a quarter, or by 0.04 × 10²¹ V/m² where it is small."]}, "run_times": {"this_property": ["r²SCAN single point with electric field gradients (4 atoms, 19,584 k-points): 14 s on 16 vCPUs (AMD EPYC).", "r²SCAN single point with electric field gradients (4 atoms, 7,776 k-points): 19 s on 4 vCPUs (AMD EPYC).", "Together these used 5.0 vCPU-minutes."]}}